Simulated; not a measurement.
{"formula": "BaH2", "space_group": "Pnma", "property": "Seebeck coefficient against doping and temperature", "of": {"carriers": "electrons"}, "method": {"name": "Boltzmann equation at a constant relaxation time, on r²SCAN's bands with spin–orbit coupling", "program": "The DFT code and BoltzTraP2 26.3.1", "known_error": "In our only tests with gaps over 1 eV in r²SCAN, on three oxides and TiCoSb, whose gaps reach 2.2 eV, it fell short of all 14 measured coefficients, typically by a third."}, "notes": ["BoltzTraP2 interpolated the bands from 343 k-points that symmetry leaves distinct, and misses further points near the edges by about 3 meV.", "Each mass is that of one parabolic band with as many electrons and the same conductivity or Seebeck coefficient.", "The values without an axis are for grains of all orientations side by side.", "While one sign of carrier conducts, the coefficient depends on how the relaxation time changes with energy, and not on its length. The second set of values has scattering in proportion to the density of states, which in doped crystals missed measurements by more, nearly always falling short, and sometimes had the wrong sign.", "The highest power factor is sought among the dopings of 10¹⁷ to 10²¹ per cm³ that give the coefficient the carriers' own sign, and leave the Fermi level within 0.5 eV of the gap.", "Doping only moves the Fermi level in the static crystal's bands, which is crude at 10²¹ per cm³. Phonon drag and polarons are left out, and whether the crystal can be so doped or so heated isn't calculated.", "The remaining notes are on the crystal's structure and ground state.", "The gap in r²SCAN is typically 20 to 30% too narrow, by our tests."], "caution": "The crystal's structure or ground state is in some doubt; see the notes after the results.", "structure": {"cell": {"a": 6.806, "b": 4.147, "c": 7.867}, "sites": [["Ba", "4c", 0.2394, 0.25, 0.1136], ["H", "4c", 0.3545, 0.25, 0.4292], ["H", "4c", 0.4712, 0.25, 0.8197]], "relaxed_in": "r²SCAN", "starting_structure": "a measured one from the Crystallography Open Database"}, "values": {"net_doping_per_cm3": [1e+18, 1e+19, 1e+20, 1e+21], "seebeck_coefficient_microvolt_per_K": {"300 K": [-558, -361, -176, -52], "600 K": [-652, -454, -260, -98], "900 K": [-708, -510, -314, -139]}, "seebeck_coefficient_with_scattering_by_density_of_states_microvolt_per_K": {"300 K": [-507, -312, -133, -25], "600 K": [-597, -399, -208, -49], "900 K": [-646, -448, -253, -75]}, "seebeck_coefficient_by_axis_microvolt_per_K": {"a": {"300 K": [-555, -358, -175, -49], "600 K": [-648, -450, -257, -91], "900 K": [-701, -503, -307, -130]}, "b": {"300 K": [-559, -362, -175, -52], "600 K": [-650, -452, -258, -93], "900 K": [-701, -503, -307, -126]}, "c": {"300 K": [-563, -366, -179, -56], "600 K": [-660, -463, -270, -115], "900 K": [-727, -529, -334, -165]}}, "conductivity_over_relaxation_time_1e18_per_ohm_m_s": {"300 K": [0.041, 0.41, 4.1, 37], "600 K": [0.039, 0.39, 3.9, 35], "900 K": [0.036, 0.36, 3.5, 32]}, "conductivity_over_relaxation_time_by_axis_1e18_per_ohm_m_s": {"a": {"300 K": [0.046, 0.46, 4.5, 40], "600 K": [0.043, 0.43, 4.2, 37], "900 K": [0.038, 0.38, 3.8, 32]}, "b": {"300 K": [0.049, 0.49, 4.8, 43], "600 K": [0.046, 0.46, 4.5, 40], "900 K": [0.041, 0.41, 4.1, 35]}, "c": {"300 K": [0.029, 0.29, 2.9, 28], "600 K": [0.029, 0.29, 2.8, 28], "900 K": [0.028, 0.28, 2.8, 27]}}, "fermi_level_above_the_conduction_band_bottom_eV": {"300 K": [-0.1, -0.04, 0.03, 0.2], "600 K": [-0.26, -0.14, -0.02, 0.18], "900 K": [-0.45, -0.27, -0.08, 0.15]}, "conductivity_mass_in_electron_masses": {"300 K": [0.68, 0.68, 0.69, 0.76], "600 K": [0.72, 0.72, 0.73, 0.81], "900 K": [0.79, 0.79, 0.8, 0.89]}, "seebeck_mass_in_electron_masses": {"300 K": [1.7, 1.7, 1.7, 1.8], "600 K": [1.7, 1.7, 1.7, 1.8], "900 K": [1.8, 1.8, 1.8, 1.8]}, "highest_power_factor_over_relaxation_time_1e10_W_per_m_K2_s": {"300 K": 13, "600 K": 36, "900 K": 61}, "doping_at_that_power_factor_per_cm3": {"300 K": 2e+20, "600 K": 5e+20, "900 K": 9e+20}, "seebeck_coefficient_at_that_power_factor_microvolt_per_K": {"300 K": -127, "600 K": -140, "900 K": -149}, "gap_of_these_bands_eV": 3.3}, "ground_state": {"method": "r²SCAN", "program": "dft", "energy_above_hull_meV_per_atom": 0, "magnetic_order": "none"}, "notes_on_the_results": {"notes": ["The bands have a gap of 3.30 eV, against a gap of 3.30 eV without spin–orbit coupling.", "Within 0.3 eV of their bottom, the conduction bands have minima at a point near k = (0.42, 0.34, 0) (4 valleys). Here k is in the reciprocal axes of the conventional cell. Valleys with a barrier of under 15 meV between them count as one.", "The remaining notes are on the crystal's structure and ground state.", "Learned potentials relaxed some other structures of this formula and put them higher, and DFT didn't calculate them, so one may still be lower."]}, "run_times": {"this_property": ["r²SCAN+SOC single point with band energies, 4 runs (12 atoms, 54 k-points): from 10 s (bands at 40 k-points) to 23 s (bands at 185 k-points) on 16 vCPUs (Intel Xeon), summing to 59 s.", "BoltzTraP2, band interpolation and Boltzmann transport (12 atoms, 13 bands, 343 irreducible k-points): 17 s on 4 vCPUs (AMD EPYC).", "BoltzTraP2, band interpolation and search for valleys (12 atoms, 13 bands, 343 irreducible k-points): 10 s on 4 vCPUs (AMD EPYC).", "Together these used 18 vCPU-minutes."]}}